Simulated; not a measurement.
{"material": "amorphous SiO₂/largely crystalline HfO₂ with an oxide layer of 50% Ba and 50% Sc", "family": "dipole layers between amorphous silica and largely crystalline hafnia", "design": {"dopant": "Sc", "codopant": "Ba", "share": 50}, "added_cations_1e14_per_cm2": {"Ba": 3.63, "Sc": 3.63}, "method": "Learned potentials made this structure. NEP89 quenched the two films, and PET-MAD relaxed them, and then, with every mass set to 25 u, melted the middle of the stack at 5000 K, held it at 3200 K for 4.5 ps, cooled it to 1400 K in 9 ps and then to 100 K, and relaxed it. r²SCAN at 500 eV (PAW, Γ point, dipole correction) then relaxed it for up to 12 steps, towards 0.12 eV/Å. Atoms tagged 0 stayed where the potentials put them, and those tagged 2 moved as one body. The undoped stacks' and crystalline oxides' values were calculated beforehand in the DFT code, with the same PAW files. A threshold shift is the vacuum step of a blank, which is the same stack with a layer of HfO₂, less this stack's.", "check_against_measurements": "This method missed its check: for six elements, differences between mean shifts were 0.32 V off, where 0.25 was allowed and predicting no change gives 0.44. That supports a large change's direction, and not its size. The other quantities are unchecked. No measured shift was compared for Ba. Measured with Sc alone, in other stacks: −0.05 V for a whole film of its oxide, with fixed charge taken out (Adachi et al., ECS Transactions 11(4), 157, 2007).", "limits": "There is no silicon channel, gate metal or fixed charge, and the layer was put at the interface by hand. The potentials have no explicit long-range electrostatics. PET-MAD's energies favour large dipoles more than r²SCAN's do, so it probably exaggerates differences between layers. The slab's free faces can set its gap. The melt's height is fixed by an assumed volume for each oxide, which the added thickness mostly repeats.", "note": "This is one small glass. Its step scatters from glass to glass by 0.6 to 1.2 V, depending on the layer, so only the mean of many is a prediction. A state's shares are as the DFT code divides it among the atoms, and another division would give other shares.", "zero_of_the_shifts": "The blank only adds HfO₂ to HfO₂, which should shift nothing, yet its vacuum step lies 0.26 ± 0.05 V from that of the stack with no layer, for an unknown cause. So the zero of these shifts is unsure by about that much, and those from the blank were mostly more negative than the measured ones.", "threshold_shift_of_all_cells_V": {"mean": -0.88, "standard_error": 0.081, "cells": 128, "mean_from_the_stack_with_no_layer": -0.615}, "r2SCAN": {"vacuum_step_hafnia_less_silica_eV": -1.151, "slab_gap_eV": 3.803, "highest_filled_state_shares": {"O": 0.94, "Si": 0.03, "Hf": 0.0, "Ba": 0.02, "Sc": 0.01}, "lowest_empty_state_shares": {"O": 0.39, "Si": 0.0, "Hf": 0.6, "Ba": 0.0, "Sc": 0.0}, "threshold_shift_V": -0.342, "largest_force_left_eV_per_angstrom": 0.095, "dopants": {"Ba": {"effective_coordination_number": 5.65, "oxygen_bond_angstrom": 2.71, "share_of_its_oxygens_on_Si": 0.38, "share_of_its_oxygens_on_Hf": 0.62}, "Sc": {"effective_coordination_number": 4.46, "oxygen_bond_angstrom": 2.054, "share_of_its_oxygens_on_Si": 0.4, "share_of_its_oxygens_on_Hf": 0.67}}, "Si_O_Si_bridges": 43, "oxygens_on_one_Si": 10, "O_O_bonds": 0}, "HSE06_on_that_structure": {"vacuum_step_hafnia_less_silica_eV": -1.267, "slab_gap_eV": 4.857}, "structure_from_the_learned_potentials": {"cell_angstrom": [10.5, 10.5, 29.0], "elements": "O Si Si O O Si Si O O Si O O Si O O O O O Si O O O O O O O O O Si O O Si O O O Si Si O O O Si O O O Si O O Si O O Si Si Si O Si O O O O Si O O Si Si Si O Si Si O O O O Hf Hf O Hf Hf O O O Hf Hf O O O O O O O O O O Hf O O O Hf Hf Hf O O O O O O Hf O Hf O O O O O O O O O Hf Hf Hf O O O Hf O O O Hf O O Hf Hf Hf O O Hf O O Hf O O Hf O Hf O O Ba Ba Ba O O O Sc Ba O O Sc Sc O Sc O O", "tags": "100010111110100100110000101010101110111100001000010111000110101000100110121112112212122212122221121221112221121211222221211111121211212222111122111111111111111111", "positions_angstrom": [[0.037, 0.212, 9.678], [2.773, 7.508, 5.933], [5.548, 6.995, 6.737], [3.584, 1.217, 7.678], [2.198, 1.915, 9.682], [3.217, 6.475, 8.443], [10.242, 4.297, 10.208], [2.734, 6.222, 12.469], [3.771, 10.387, 10.052], [4.407, 10.013, 11.52], [8.862, 4.499, 11.04], [2.497, 7.604, 7.532], [1.156, 5.685, 12.406], [8.548, 8.969, 5.775], [0.393, 4.509, 6.511], [0.025, 9.505, 12.347], [6.854, 7.806, 7.249], [10.115, 5.268, 8.874], [3.618, 1.311, 9.277], [7.988, 9.709, 12.088], [9.142, 8.653, 8.345], [6.147, 5.694, 5.975], [2.276, 0.732, 5.545], [8.913, 0.657, 7.312], [10.338, 2.718, 9.928], [10.33, 0.14, 5.168], [0.59, 5.197, 13.788], [8.212, 4.478, 7.219], [0.803, 1.483, 10.4], [4.796, 1.503, 5.395], [6.386, 4.145, 10.537], [2.027, 4.667, 6.465], [3.118, 6.731, 10.01], [8.782, 0.832, 14.632], [4.881, 2.248, 9.679], [0.05, 9.358, 8.765], [6.067, 3.232, 9.229], [4.625, 8.33, 11.479], [3.62, 10.457, 12.838], [1.102, 1.246, 11.95], [6.69, 4.342, 6.676], [7.545, 0.778, 5.051], [4.416, 7.71, 5.78], [2.776, 3.269, 6.055], [7.364, 0.418, 11.254], [5.593, 3.934, 7.818], [2.401, 5.958, 5.497], [9.656, 5.201, 7.327], [9.346, 6.672, 6.716], [7.793, 1.964, 11.603], [8.824, 0.057, 5.78], [6.901, 6.978, 14.638], [0.622, 8.365, 11.421], [0.603, 8.265, 9.807], [1.202, 10.078, 5.873], [2.55, 5.073, 7.953], [4.798, 6.534, 8.097], [1.023, 4.693, 11.118], [5.976, 6.844, 13.362], [6.364, 1.635, 5.808], [7.593, 2.624, 9.005], [6.475, 1.238, 7.391], [7.59, 3.601, 11.589], [3.366, 1.736, 6.162], [7.773, 1.135, 8.374], [0.888, 9.844, 7.463], [3.276, 7.392, 11.472], [8.456, 7.984, 7.041], [6.737, 3.186, 5.563], [7.382, 5.617, 15.421], [7.605, 0.148, 9.638], [1.851, 8.677, 5.279], [7.86, 8.554, 19.835], [4.572, 2.215, 23.523], [2.874, 9.58, 15.427], [8.192, 3.352, 19.727], [1.718, 10.471, 13.484], [2.821, 1.066, 23.947], [4.767, 9.492, 17.966], [6.3, 10.103, 20.208], [2.819, 10.132, 22.419], [6.325, 10.131, 22.418], [0.381, 9.418, 14.802], [4.572, 3.468, 21.941], [2.708, 7.07, 16.864], [6.324, 8.758, 23.888], [9.822, 8.757, 23.899], [8.083, 8.72, 21.936], [1.092, 4.437, 18.16], [2.82, 6.319, 23.948], [6.128, 7.537, 19.824], [4.572, 0.743, 22.132], [9.82, 4.877, 22.424], [8.072, 5.996, 22.128], [6.323, 1.066, 23.946], [2.826, 9.908, 20.317], [9.874, 5.728, 18.204], [4.572, 7.465, 23.52], [2.577, 5.904, 18.421], [1.064, 8.719, 21.936], [8.074, 3.47, 21.939], [8.058, 9.727, 18.174], [2.726, 4.694, 20.348], [7.919, 1.722, 18.492], [1.071, 0.746, 22.131], [2.819, 4.878, 22.426], [4.571, 5.993, 22.133], [1.278, 8.666, 19.797], [6.343, 4.182, 20.176], [6.324, 3.507, 23.894], [0.781, 6.852, 19.171], [8.074, 0.746, 22.128], [1.565, 1.58, 14.633], [9.859, 9.658, 20.221], [1.071, 3.468, 21.944], [2.818, 8.758, 23.888], [6.322, 6.318, 23.946], [8.074, 2.213, 23.521], [6.322, 4.879, 22.423], [4.391, 3.416, 19.742], [4.573, 8.718, 21.936], [5.15, 1.974, 18.605], [8.576, 7.047, 18.884], [10.234, 1.946, 15.294], [8.344, 4.402, 18.074], [0.874, 9.552, 18.015], [9.8, 4.619, 20.26], [8.073, 7.465, 23.519], [4.162, 4.654, 18.187], [9.818, 3.505, 23.897], [9.659, 0.494, 18.561], [6.311, 0.487, 18.095], [1.068, 7.466, 23.52], [2.664, 2.236, 19.496], [9.819, 6.314, 23.948], [9.822, 10.127, 22.421], [9.822, 1.062, 23.949], [1.07, 5.994, 22.132], [4.57, 8.795, 19.847], [10.009, 2.008, 19.875], [3.13, 7.453, 19.627], [1.087, 3.321, 19.868], [2.822, 3.508, 23.899], [1.071, 2.212, 23.526], [2.199, 8.583, 11.768], [5.79, 0.31, 11.574], [2.82, 1.244, 17.102], [6.304, 6.02, 17.765], [6.903, 2.911, 15.054], [0.116, 1.511, 17.161], [10.291, 6.598, 16.438], [7.278, 4.144, 13.022], [9.079, 9.486, 13.812], [7.243, 7.038, 11.394], [9.396, 3.678, 15.37], [0.138, 6.924, 11.948], [4.785, 9.291, 15.924], [1.32, 8.385, 16.271], [8.407, 7.554, 14.142], [9.469, 5.626, 14.893], [5.763, 0.544, 16.169], [6.194, 7.931, 15.767]]}, "structure_after_r2SCAN": {"cell_angstrom": [10.5, 10.5, 29.0], "elements": "O Si Si O O Si Si O O Si O O Si O O O O O Si O O O O O O O O O Si O O Si O O O Si Si O O O Si O O O Si O O Si O O Si Si Si O Si O O O O Si O O Si Si Si O Si Si O O O O Hf Hf O Hf Hf O O O Hf Hf O O O O O O O O O O Hf O O O Hf Hf Hf O O O O O O Hf O Hf O O O O O O O O O Hf Hf Hf O O O Hf O O O Hf O O Hf Hf Hf O O Hf O O Hf O O Hf O Hf O O Ba Ba Ba O O O Sc Ba O O Sc Sc O Sc O O", "tags": "100010111110100100110000101010101110111100001000010111000110101000100110121112112212122212122221121221112221121211222221211111121211212222111122111111111111111111", "positions_angstrom": [[0.03, 0.217, 9.665], [2.773, 7.508, 5.933], [5.548, 6.995, 6.737], [3.584, 1.217, 7.678], [2.186, 1.937, 9.675], [3.217, 6.475, 8.443], [10.227, 4.288, 10.197], [2.69, 6.201, 12.466], [3.723, 10.391, 10.053], [4.35, 10.01, 11.524], [8.837, 4.5, 10.998], [2.497, 7.604, 7.532], [1.107, 5.68, 12.411], [8.548, 8.969, 5.775], [0.393, 4.509, 6.511], [-0.029, 9.507, 12.332], [6.854, 7.806, 7.249], [10.115, 5.268, 8.874], [3.601, 1.316, 9.277], [7.936, 9.732, 12.062], [9.142, 8.653, 8.345], [6.147, 5.694, 5.975], [2.276, 0.732, 5.545], [8.913, 0.657, 7.312], [10.317, 2.712, 9.904], [10.33, 0.14, 5.168], [0.513, 5.21, 13.791], [8.212, 4.478, 7.219], [0.792, 1.488, 10.387], [4.796, 1.503, 5.395], [6.355, 4.158, 10.528], [2.027, 4.667, 6.465], [3.105, 6.721, 10.013], [8.659, 0.921, 14.544], [4.874, 2.24, 9.675], [0.05, 9.358, 8.765], [6.056, 3.23, 9.227], [4.583, 8.338, 11.471], [3.57, 10.458, 12.85], [1.076, 1.252, 11.938], [6.69, 4.342, 6.676], [7.545, 0.778, 5.051], [4.416, 7.71, 5.78], [2.776, 3.269, 6.055], [7.305, 0.444, 11.248], [5.593, 3.934, 7.818], [2.401, 5.958, 5.497], [9.656, 5.201, 7.327], [9.346, 6.672, 6.716], [7.712, 1.994, 11.612], [8.824, 0.057, 5.78], [6.75, 7.057, 14.605], [0.593, 8.367, 11.428], [0.602, 8.268, 9.809], [1.202, 10.078, 5.873], [2.55, 5.073, 7.953], [4.798, 6.534, 8.097], [0.988, 4.675, 11.133], [5.819, 6.834, 13.347], [6.364, 1.635, 5.808], [7.585, 2.627, 8.999], [6.475, 1.238, 7.391], [7.563, 3.636, 11.58], [3.366, 1.736, 6.162], [7.773, 1.135, 8.374], [0.888, 9.844, 7.463], [3.249, 7.377, 11.483], [8.456, 7.984, 7.041], [6.737, 3.186, 5.563], [7.242, 5.731, 15.435], [7.58, 0.162, 9.64], [1.851, 8.677, 5.279], [7.646, 8.7, 19.824], [4.344, 2.371, 23.512], [2.715, 9.675, 15.404], [7.974, 3.521, 19.713], [1.654, 10.502, 13.518], [2.592, 1.223, 23.936], [4.557, 9.626, 17.932], [6.066, 10.256, 20.198], [2.59, 10.289, 22.409], [6.096, 10.287, 22.407], [0.248, 9.475, 14.786], [4.343, 3.624, 21.93], [2.532, 7.167, 16.831], [6.095, 8.914, 23.877], [9.593, 8.913, 23.888], [7.854, 8.876, 21.925], [0.875, 4.584, 18.144], [2.591, 6.475, 23.937], [5.912, 7.694, 19.805], [4.343, 0.9, 22.121], [9.591, 5.033, 22.413], [7.843, 6.152, 22.117], [6.094, 1.222, 23.935], [2.606, 10.059, 20.298], [9.664, 5.878, 18.174], [4.343, 7.622, 23.509], [2.37, 6.041, 18.402], [0.835, 8.876, 21.925], [7.845, 3.626, 21.928], [7.832, 9.878, 18.168], [2.504, 4.86, 20.335], [7.688, 1.872, 18.512], [0.842, 0.903, 22.12], [2.59, 5.035, 22.415], [4.342, 6.149, 22.122], [1.06, 8.809, 19.791], [6.123, 4.344, 20.162], [6.094, 3.664, 23.883], [0.576, 7.002, 19.136], [7.845, 0.903, 22.117], [1.435, 1.626, 14.631], [9.635, 9.816, 20.208], [0.842, 3.624, 21.933], [2.589, 8.915, 23.877], [6.093, 6.474, 23.936], [7.845, 2.37, 23.51], [6.093, 5.036, 22.412], [4.174, 3.574, 19.732], [4.344, 8.874, 21.925], [4.912, 2.106, 18.62], [8.381, 7.212, 18.87], [10.085, 2.047, 15.221], [8.126, 4.555, 18.062], [0.691, 9.685, 18.008], [9.579, 4.781, 20.248], [7.844, 7.622, 23.508], [3.966, 4.802, 18.178], [9.589, 3.662, 23.887], [9.428, 0.649, 18.55], [6.089, 0.634, 18.11], [0.84, 7.623, 23.51], [2.437, 2.404, 19.507], [9.59, 6.47, 23.937], [9.593, 10.284, 22.41], [9.593, 1.219, 23.938], [0.84, 6.15, 22.121], [4.349, 8.945, 19.83], [9.804, 2.17, 19.836], [2.916, 7.608, 19.592], [0.867, 3.493, 19.864], [2.593, 3.664, 23.888], [0.842, 2.369, 23.515], [2.166, 8.56, 11.789], [5.735, 0.307, 11.561], [2.584, 1.29, 17.179], [6.095, 6.185, 17.738], [6.732, 3.061, 15.048], [-0.13, 1.591, 17.094], [10.098, 6.705, 16.396], [7.303, 4.249, 12.998], [8.981, 9.539, 13.784], [7.193, 7.032, 11.433], [9.228, 3.771, 15.346], [0.1, 6.922, 11.939], [4.639, 9.437, 15.877], [1.138, 8.478, 16.282], [8.255, 7.599, 14.058], [9.327, 5.698, 14.826], [5.589, 0.701, 16.17], [6.057, 8.074, 15.688]]}, "run_times": ["melt and quench of 2 cells with the learned potential PET-MAD, 64 runs (162 atoms): 1,989 to 7,762 s each on 4 vCPUs (AMD EPYC, Intel Xeon).", "r²SCAN relaxation, 128 runs (162 atoms): 109 to 644 s each on 16 vCPUs (AMD EPYC, Intel Xeon).", "HSE06 single point, 4 runs (162 atoms): 524 to 730 s each on 16 vCPUs (AMD EPYC)."]}